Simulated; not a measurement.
{"formula": "BaPtAsO6", "space_group": "P312", "property": "surface energy and work function", "of": {"face": "(1 0 -1 0)", "terminations": ["half a plane of BaO2, with Pt at 1.52 Å beneath it as cut", "half a plane of BaO2, with As at 1.41 Å beneath it as cut"]}, "method": {"name": "r²SCAN on a slab", "program": "dft", "known_error": "In our r²SCAN tests on four faces of Fe and Ni, work functions were 0.25 to 1.0 eV too low, and Fe's mean surface energy matched measurement; other magnets' are untested."}, "notes": ["The slab was started in the crystal's magnetic order, and no other was tried at the face.", "The surface stress is rough: in our test on one face of a metal, it went from 0.8 to 1.9 N/m with the mesh and the thickness.", "The cut leaves half of one plane on each side, and a face that ends in a whole plane can have very different values.", "The slab's two sides differ, so its energy and stress are their means, and any pair of numbers is in the order of the terminations.", "The slab is bare and stoichiometric. A learned potential (PET-OMat) chose its cut and starting positions, from which r²SCAN relaxed it, with its middle held. A reconstruction may have been missed, and no other thickness was tried.", "The values leave out spin–orbit coupling.", "The remaining notes are on the crystal's structure and ground state.", "Without a U, r²SCAN can turn an insulating oxide or halide with moments into a metal.", "r²SCAN can give a metal moments that are too large, or that the real one lacks, and can choose the wrong order."], "caution": "The crystal's structure or ground state is in some doubt; see the notes after the results.", "values": {"mean_surface_energy_J_per_m2": 1.01, "work_function_eV": [4.78, 5.23], "mean_tensile_surface_stress_averaged_over_directions_N_per_m": -0.1, "outer_atoms_move_out_from_slab_middle_A": [{"O": -0.14, "Ba": -0.2}, {"O": 0.0, "Ba": -0.11}]}, "structure": {"cell": {"a": 5.089, "c": 5.825}, "sites": [["Ba", "1a", 0, 0, 0], ["Pt", "1d", "1/3", "2/3", 0.5], ["As", "1f", "2/3", "1/3", 0.5], ["O", "6l", 0.3887, 0.0195, 0.6814]], "relaxed_in": "r²SCAN", "starting_structure": "a calculated one from the Alexandria database", "slab": {"atoms": 54, "thickness_A": 13.3, "surface_cell": {"a": 5.06, "b": 11.65, "gamma": 90.5}}}, "ground_state": {"method": "r²SCAN", "program": "dft", "energy_above_hull_meV_per_atom": 75, "magnetic_order": "ferromagnetic", "kind_of_order_is_decided_in_this_method": false}, "notes_on_the_results": {"notes": ["The cut breaks 6.8 Ba–O (2.66 to 2.71 Å), 3.4 As–O (1.83 to 1.87 Å) and 3.4 Pt–O (1.95 to 2.00 Å) bonds per nm², for the two new faces together.", "Another cut of this face gives 0.92 J/m², as the mean of its two sides.", "The remaining notes are on the crystal's structure and ground state.", "The magnetic order is undecided, since the lowest states are too close to rank with confidence.", "A distortion to a lower symmetry strains the crystal by up to 1.5% and shifts atoms by up to 0.04 Å, which is averaged out in the structure that is given."]}, "run_times": {"this_property": ["The learned potential PET-OMat, first guess at the structure, which DFT may not use (9 atoms): 13 s on 4 vCPUs (AMD EPYC).", "The learned potential PET-OMat, screening and relaxations of candidate slabs, 3 runs (at most 96 atoms): from 1.8 min (1 face) to 6.4 min (13 faces) on 16 vCPUs, summing to 11 min.", "r²SCAN relaxation in a fixed cell, 4 runs (spin-polarised, cell with vacuum): from 97 s (36 atoms, 40 k-points, 8 steps) to 6.6 min (54 atoms, 32 k-points, 9 steps) on 16 vCPUs, summing to 17 min.", "r²SCAN single point, 8 runs (spin-polarised): from 75 s (36 atoms, 77 k-points, cell with vacuum) to 11 min (54 atoms, 55 k-points, cell with vacuum) on 16 vCPUs, summing to 32 min.", "r²SCAN single point with band energies, 2 runs (spin-polarised, cell with vacuum): 1.8 min (36 atoms, 77 k-points, bands at 22 k-points) and 7.2 min (27 atoms, 110 k-points, bands at 38 k-points) on 16 vCPUs.", "Together these used 18 vCPU-hours.", "These runs were for 4 cuts of its faces together."]}}